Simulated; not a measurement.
{"property": "capture of carriers at a defect's level", "host": "monoclinic HfO₂", "formula": "HfO2", "space_group": "P2_1/c", "defect": "Ba on a site of Hf next to N on a site of O", "symbol": "Ba_Hf–N_O", "level": "(-2/-3)", "lies_on": "site 1 of O's 2 kinds (4 Hf at a mean 2.20 Å in the crystal)", "method": "Every value is calculated by DFT, and not measured, in our plane-wave PAW DFT code. Each is under its method's name: the screened hybrid HSE06; DD-r²SCAN, which is r²SCAN with a share of 1/ε∞ = 0.22 of unscreened exact exchange; the middle-range hybrid HISS; or plain r²SCAN, whose gap is too narrow. The cell has 144 sites, on r²SCAN's lattice, with one mean-value k-point and smooth cutoffs centred on 510 eV (HSE06 and HISS) and 540 eV (DD-r²SCAN and r²SCAN). Each charge's start came from a search of many sites, shapes and spins in r²SCAN and HSE06, on an earlier build. HSE06 relaxed those starts. To find two states that a downhill path joins, one charge's structure is then given the other charge and relaxed. Each method relaxed both states at those spins, and followed each along the line through the minima, with closed shells kept unpolarised. Lower electronic states were searched for at both minima's structures, and not at the other points. The points take a looser SCF tolerance than the default, which moved a test's energy by under 0.2 meV. Where the carrier leaves its orbital on the defect, the difference of the two curves is extended as a straight line. Levels have Kumagai and Oba's correction (Phys. Rev. B 89, 195205), and count from that method's own band edges. The ions beyond the cell are added, as a second vibration that a point charge displaces, to the relaxation energies, Huang–Rhys factors, light, barriers and cross-sections. Cross-sections follow Alkauskas, Yan and Van de Walle (Phys. Rev. B 90, 075202), on each method's anharmonic curves. All take HSE06's electron–phonon coupling with the bands within 26 meV of the edge, uncorrected for the cell's charge, and a point charge's Sommerfeld factor at HSE06's harmonic mean mass. That analysis is by our own code. There is no spin–orbit coupling, dispersion term, vibrational entropy or narrowing of the gap by vibrations.", "lab_check": {"result": "This kind missed most of the marks that were set before it was compared with measurements. Only its levels passed. The figures are HSE06's, mostly for Si, Ge and GaN, and no gate oxide or silicon nitride was checked.", "levels": "Passed in HSE06 and DD-r²SCAN, and missed in the other two. 55 of 57 were found, and missed by 0.13 eV on average (10% of the gap), and by up to 0.67. DD-r²SCAN's missed by 0.13, HISS's by 0.18 and r²SCAN's by 0.28. Differences within a host missed by 0.14 eV, which is 90% of their mean size, though those over 0.2 eV had the right sign in 93% of pairs. The only three in oxides (Ga₂O₃ and ZnO) were all about 0.4 eV too shallow (34 to 71% of their depth). HSE06's gaps of GaN and AlN are 8% too narrow, and the other hybrids' 5 to 16% too wide. Oxides' gaps may be further off.", "relaxation_energies": "Missed. 20 were too large by 0.17 eV on average (53% of the measured mean), as an offset and not a factor, and the other hybrids' were larger still. In GaN about 0.07 eV of that comes from how the measured ones are defined. Changes within a host were good to 28%, and those over 0.1 eV had the right sign in 96% of pairs. Ten phonon energies were 37% too low, largely as they leave out the ions beyond the cell.", "light": "Missed. All 16 energies were too low, by 0.45 eV on average (17%; DD-r²SCAN's missed by 12% and HISS's by 11%) and by up to 1.3 in ZnO, though changes over 0.2 eV within a host all had the right sign. Ten widths in GaN were within 11% on average, but their order was unreliable.", "cross_sections": "Missed badly. 30 of 44 got a value. The 16 that release under three times their relaxation energy were off by a median factor of 10, and by up to 10⁵. The other 14 were off by a median factor of about 6,000, and by up to 10¹⁰ or more, nearly all too low, as were all 7 at attractive centres.", "barriers": "Missed. The cross-sections' own had a value for only 11, which missed by 0.02 eV on average, or as much as their size. Of the 16 classical barriers on the curves, 8 were under 0.1 eV, and the rest were 0.12 to 2.3 eV. So a high barrier or a small cross-section here doesn't show that the real capture is slow."}, "known_error": "A random sample, of 69 levels of 25 defects, was repeated in HSE06 in a cell about twice as large, at one k-point. In gaps over 2 eV the levels moved by 0.3% of the gap on average, the relaxation energies by 1.5% of their mean and the barriers by 5% of theirs. In narrower gaps those were 1.3%, 7% and 27%, the last mostly in a few cases. Cross-sections typically moved under twofold, but at worst by over 10⁵ (in Ge). By the later, fuller set of those repeats, about one in nine distances between the minima, and one in seven Huang–Rhys factors, moved by 10% or more. Searching 26 crossings in all coordinates changed their barriers by about 20% of their mean, and lowered 5 by over 0.1 eV. In a small cell, VASP's HSE06 repeated 172 sums of the two relaxation energies to 0.3% of their mean in the wider gaps, and to 0.5% in the narrower. In one more it ended in another electronic state, and was 55% higher. A barrier that rests on an extended curve is rough. Searching 61 defects again, with three times the random moves, found a lower state at 7 of their 183 stable charges (4%).", "definitions": "Q is the mass-weighted distance along the straight line from the higher charge's minimum (x = 0) to the lower's (x = 1). A charge's relaxation energy is its energy at the other's structure above its own minimum. Its phonon energy is from the cell's curvature along Q about that minimum, and its Huang–Rhys factor counts the phonons in its relaxation. A barrier on the curves is the least classical energy at which the two states meet, with the carrier at its band's edge. Tunnelling or a crossing off the line can make a real activation energy far lower, and a repulsive centre's field adds to it. Marcus's is (released − λ)²/4λ, for the mean relaxation energy λ, where the two are within twofold. A capture is inverted if it releases more than the final charge's relaxation energy. Light's energies are vertical ones, between the level and that band's edge. They're given where they lie in the gap and both charges keep the carrier on the defect, and don't show that it glows. A width is at half height, for a Gaussian. It takes one vibration along the line for all those in the cell, and so is narrower than they would give wherever soft and stiff ones both take part. A cross-section is for direct capture by many phonons alone, into one final structure, and is the coefficient over √(3kT/m), with the density-of-states mass. It leaves out capture through excited or hydrogen-like states, other vibrations, Auger capture and light, so a real one can be far larger. The carrier is taken to be in its band, though many oxides trap holes by themselves. A host's atom between the sites, with an empty site beside it, has sometimes just swung aside by about 1 Å, with its bonds whole. A small v is a vacancy.", "notes_with_values_in_HSE06_unless_they_name_another_method": ["In this host HSE06 traps a hole with no defect, about 0.11 eV from its band's edge. So a defect binds one only by as much as its level is deeper than that.", "Some of these results are doubtful; see the notes after them."], "band_gap_eV": {"HSE06": 5.72, "DD-r²SCAN": 6.58, "HISS": 6.58, "r²SCAN": 4.59}, "level_above_valence_band_eV": {"HSE06": 2.46, "DD-r²SCAN": 2.99, "HISS": 3.14, "r²SCAN": 1.75}, "distance_between_the_minima_u½Å": {"HSE06": 2.88, "DD-r²SCAN": 2.92, "HISS": 2.93, "r²SCAN": 2.74}, "longest_move_of_an_atom_Å": {"HSE06": 0.11, "DD-r²SCAN": 0.12, "HISS": 0.12, "r²SCAN": 0.11}, "part_of_each_relaxation_energy_from_ions_beyond_the_cell_eV": 0.28, "states": [{"charge": -2, "net_spin_μB": 1, "structure_in_HSE06": "One Ba lies on a 7-fold site of Hf, with 6 O at 2.34 to 2.56 Å and 1 N at 2.43 Å. One N lies on a 4-fold site of O, with 3 Hf at 2.11 to 2.20 Å, 3 O at 2.39 to 2.67 Å and 1 Ba at 2.43 Å. Those two atoms are 2.43 Å apart.", "relaxation_energy_eV": {"HSE06": 1.04, "DD-r²SCAN": 1.1, "HISS": 1.15, "r²SCAN": 0.9}, "phonon_energy_meV": {"HSE06": 27, "DD-r²SCAN": 28, "HISS": 28, "r²SCAN": 26}, "Huang_Rhys_factor": {"HSE06": 31.0, "DD-r²SCAN": 33.0, "HISS": 34.0, "r²SCAN": 27.0}}, {"charge": -3, "net_spin_μB": 0, "structure_in_HSE06": "One Ba lies on a 7-fold site of Hf, with 6 O at 2.34 to 2.61 Å and 1 N at 2.51 Å. One N lies on a 4-fold site of O, with 3 Hf at 2.01 to 2.11 Å, 2 O at 2.50 to 2.52 Å and 1 Ba at 2.51 Å. Those two atoms are 2.51 Å apart.", "relaxation_energy_eV": {"HSE06": 1.1, "DD-r²SCAN": 1.14, "HISS": 1.17, "r²SCAN": 1.01}, "phonon_energy_meV": {"HSE06": 30, "DD-r²SCAN": 30, "HISS": 31, "r²SCAN": 30}, "Huang_Rhys_factor": {"HSE06": 31.0, "DD-r²SCAN": 32.0, "HISS": 32.0, "r²SCAN": 28.0}}], "electron_capture": {"reaction": "Ba_Hf–N_O(-2) + e⁻ → Ba_Hf–N_O(-3)", "centre": "repulsive", "energy_released_eV": {"HSE06": 3.25, "DD-r²SCAN": 3.59, "HISS": 3.43, "r²SCAN": 2.84}, "Marcus's_barrier_eV": {"HSE06": 1.12, "DD-r²SCAN": 1.37, "HISS": 1.11, "r²SCAN": 0.93}, "emitted_light_eV": {"HSE06": 2.16, "DD-r²SCAN": 2.45, "HISS": 2.26, "r²SCAN": 1.83}, "its_width_at_0_K_eV": {"HSE06": 0.51, "DD-r²SCAN": 0.51, "HISS": 0.52, "r²SCAN": 0.5}, "absorbed_light_that_frees_the_carrier_eV": {"HSE06": 4.29, "DD-r²SCAN": 4.69, "HISS": 4.58, "r²SCAN": 3.73}, "direct_multiphonon_cross_section_at_300_K_cm²": {"HSE06": "under 1e-24", "DD-r²SCAN": "under 1e-24", "HISS": "under 1e-24", "r²SCAN": "under 1e-24"}, "in_HSE06": {"coupling_eV_per_u½Å": 0.0002, "coupling_taken_at": "Ba_Hf–N_O(-3)", "Sommerfeld_factor_at_300_K": 0.00016}}, "hole_capture": {"reaction": "Ba_Hf–N_O(-3) + h⁺ → Ba_Hf–N_O(-2)", "centre": "attractive", "energy_released_eV": {"HSE06": 2.46, "DD-r²SCAN": 2.99, "HISS": 3.14, "r²SCAN": 1.75}, "barrier_rests_on_an_extended_curve_in": "HSE06, DD-r²SCAN, HISS and r²SCAN", "Marcus's_barrier_eV": {"HSE06": 0.46, "DD-r²SCAN": 0.78, "HISS": 0.84, "r²SCAN": 0.17}, "emitted_light_eV": {"HSE06": 1.43, "DD-r²SCAN": 1.89, "HISS": 1.99, "r²SCAN": 0.85}, "its_width_at_0_K_eV": {"HSE06": 0.49, "DD-r²SCAN": 0.5, "HISS": 0.52, "r²SCAN": 0.45}, "absorbed_light_that_frees_the_carrier_eV": {"HSE06": 3.56, "DD-r²SCAN": 4.13, "HISS": 4.32, "r²SCAN": 2.76}, "doubts_on_the_cross_section": "An attractive centre often captures much faster through its hydrogen-like states.", "direct_multiphonon_cross_section_at_300_K_cm²": {"HSE06": 1.2e-19, "DD-r²SCAN": 1.2e-22, "HISS": 6.4e-23, "r²SCAN": 1.7e-16}, "its_range_among_the_hybrids_in_decades": 3.3, "in_HSE06": {"coupling_eV_per_u½Å": 0.0054, "coupling_taken_at": "Ba_Hf–N_O(-2)", "Sommerfeld_factor_at_300_K": 45.0, "coefficient_at_300_K_cm³_per_s": 7.6e-13, "cross_section_cm²": {"150 K": 3.4e-20, "450 K": 5.5e-19}, "its_activation_energy_near_300_K_eV": 0.08}}, "agreement_between_methods": {"the_level_lies": {"in the gap's lower half": "HSE06, DD-r²SCAN, HISS and r²SCAN"}, "the_lower_barrier_on_the_curves_is": {"the hole's": "HSE06, DD-r²SCAN, HISS and r²SCAN"}, "the_electron's_capture_is": {"inverted": "HSE06, DD-r²SCAN, HISS and r²SCAN"}, "the_hole's_capture_is": {"inverted": "HSE06, DD-r²SCAN, HISS and r²SCAN"}, "range_of_λ_among_the_hybrids_as_percent_of_its_mean": 9}, "atoms_in_HSE06": {"orbital_that_takes_the_carrier": "By Löwdin's projections at x = 0.5 and one k-point, which can make like atoms differ, it has 58% on N1 (mostly p), 7% on Ba1 (mostly p), 5% on Hf1 (mostly d), 5% on Hf3 (mostly d) and 5% on O3 (mostly p), and 1% on the half of the atoms that is furthest from the defect.", "bonds_and_near_distances_that_change_most_Å_from_-2_to_-3": ["Hf3–N1 2.204 → 2.045", "Hf1–N1 2.106 → 2.015", "O11–Hf1 2.136 → 2.226", "Hf2–O10 2.158 → 2.243", "Hf2–N1 2.189 → 2.108", "Ba1–N1 2.435 → 2.510"], "columns": "atom | place at x = 0, in Å from the defect's middle | move to x = 1, in Å | moments at x = 0 and 1, in μB | Bader charges likewise", "nearest_atoms": ["Ba1 | 0.65 0.81 -0.64 | 0.05 -0.01 -0.04 | 0.09 0.00 | 1.54 1.51", "N1 | -0.65 -0.81 0.64 | -0.06 0.03 0.04 | 0.64 0.00 | -1.34 -1.75", "Hf1 | 0.17 -2.10 2.09 | -0.07 0.05 -0.07 | 0.04 0.00 | 2.71 2.67", "Hf2 | -1.71 -1.65 -1.08 | 0.03 0.01 0.10 | 0.02 0.00 | 2.73 2.70", "Hf3 | -2.08 0.54 1.62 | 0.05 -0.05 -0.04 | 0.03 0.00 | 2.73 2.69", "O2 | 1.77 2.77 -1.33 | -0.02 0.08 0.02 | 0.03 0.00 | -1.32 -1.33", "O3 | -1.03 -3.16 0.41 | 0.01 -0.10 -0.04 | 0.07 0.00 | -1.38 -1.40", "O4 | -0.27 -0.71 -2.27 | -0.01 -0.02 0.02 | 0.00 0.00 | -1.39 -1.39", "O6 | 1.42 1.63 1.62 | 0.02 0.01 -0.02 | 0.00 0.00 | -1.34 -1.34", "O7 | -0.67 2.13 -2.39 | 0.00 0.01 -0.01 | 0.00 0.00 | -1.40 -1.40", "O8 | -1.15 2.20 0.56 | 0.01 0.01 -0.02 | 0.00 0.00 | -1.40 -1.40", "O9 | -0.93 -0.51 3.28 | -0.01 -0.01 0.03 | 0.00 0.00 | -1.41 -1.41", "O10 | -2.55 -0.89 -2.92 | -0.01 0.03 0.03 | 0.00 0.00 | -1.36 -1.36", "O11 | 0.90 -2.72 4.00 | -0.01 0.01 -0.01 | 0.00 0.00 | -1.37 -1.37"]}, "curves_in_HSE06": {"columns": "x | Q in u½Å | the cell's energy in eV above its own minimum, of Ba_Hf–N_O(-2) | of Ba_Hf–N_O(-3). Brackets mark a point that the curve leaves out, as one charge's electrons are changing their state there or before it, and a dash one that wasn't obtained.", "points": ["-1.95 | -5.61 | 2.595 | 6.181", "-1.42 | -4.08 | 1.394 | 4.306", "-0.92 | -2.64 | 0.593 | 2.801", "-0.43 | -1.25 | 0.136 | 1.623", "0.00 | 0.00 | 0.000 | 0.814", "0.25 | 0.72 | 0.046 | 0.467", "0.50 | 1.44 | 0.186 | 0.212", "0.75 | 2.16 | 0.421 | 0.054", "1.00 | 2.88 | 0.753 | 0.000", "1.40 | 4.04 | 1.478 | 0.150", "1.80 | 5.19 | (2.292) | 0.615", "2.20 | 6.32 | – | 1.417", "2.59 | 7.46 | – | 2.620"]}, "host_crystal": {"primitive_cell_Å": ["5.1136 0.0000 -0.0068", "0.0000 5.1816 0.0000", "-0.8647 0.0000 5.2237"], "supercell_matrix": [[-1, 2, -1], [1, 2, 1], [2, -1, -1]], "nearest_image_Å": 12.4, "means_over_directions_in_r²SCAN": {"optical_permittivity": 4.55, "static_permittivity": 17.6, "mean_longitudinal_optical_phonon_meV": 83}, "masses_of_one_band_and_valley_in_HSE06": {"electron": {"density_of_states": 1.6, "harmonic_mean": 1.3}, "hole": {"density_of_states": 3.1, "harmonic_mean": 2.7}}}, "notes_on_the_results": {"notes_with_values_in_HSE06_unless_they_name_another_method": ["This Ba_Hf–N_O(-2) lies 0.36 eV above the lowest that was found at that charge, and so is metastable. The level between the two charges' lowest states is at 2.82 eV from the valence band's edge.", "Ba_Hf–N_O(-2) is never the lowest charge (a negative U), by at least 0.34 eV: -1 and -3 are equal at 3.17 eV from the valence band's edge, though their lowest states and its own aren't all on one kind of site.", "In the search for starts this pair at -3 lay above its separated parts at every Fermi level, so there it isn't bound, and would last only while they can't move."]}, "run_times": ["HSE06 relaxation and search for lower electronic states in our DFT code, 4 runs (144 atoms): 32 to 46 s each on one H100.", "HSE06 in our DFT code: both charges' relaxations, the points of both curves, and the searches for lower electronic states (144 atoms): 341 s on one H100.", "HSE06 relaxation of the perfect supercell, and band edges in the primitive cell, in our DFT code (144 atoms): 19 s on one H200.", "HSE06 electron–phonon couplings with the band edges in our DFT code (144 atoms): 170 s on one H100.", "DD-r²SCAN in our DFT code: both charges' relaxations, the points of both curves, and the searches for lower electronic states (144 atoms): 289 s on one H100.", "DD-r²SCAN relaxation of the perfect supercell, and band edges in the primitive cell, in our DFT code (144 atoms): 17 s on one H200.", "HISS in our DFT code: both charges' relaxations, the points of both curves, and the searches for lower electronic states (144 atoms): 366 s on one H100.", "HISS relaxation of the perfect supercell, and band edges in the primitive cell, in our DFT code (144 atoms): 49 s on one H200.", "r²SCAN in our DFT code: both charges' relaxations, the points of both curves, and the searches for lower electronic states (144 atoms): 1,352 s on 32 vCPUs (AMD EPYC 9755).", "r²SCAN relaxation of the perfect supercell, and band edges in the primitive cell, in our DFT code (144 atoms): 20 s on 32 vCPUs (AMD EPYC)."]}